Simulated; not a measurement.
{"formula": "SrV3O9", "space_group": "C222_1", "property": "surface energy and band edges", "of": {"face": "(1 1 1)", "terminations": ["O (out of SrO), with O at 0.52 Å and VO2 at 1.54 Å beneath it as cut", "O, with Sr (out of SrO) at 1.02 Å and VO3 at 1.56 Å beneath it as cut"]}, "method": {"name": "r²SCAN on a slab", "program": "dft"}, "notes": ["The cut isn't flat, but goes round some atoms.", "The cut breaks 7.3 Sr–O (2.57 to 2.67 Å) and 1.2 V–O (1.79 Å) bonds per nm², for the two new faces together.", "The slab's two sides differ, so its energy and stress are their means, and any pair of numbers is in the order of the terminations.", "The slab is bare and stoichiometric. A learned potential (PET-OMat) chose its cut and starting positions, from which r²SCAN relaxed it, with its middle held.", "The remaining notes are on the crystal's structure and ground state.", "Where the moments lie on non-metals, the gap in r²SCAN can be far narrower than a hybrid functional's.", "r²SCAN can choose the wrong magnetic order, or give one to a crystal that really has none."], "caution": "The crystal's structure or ground state is in some doubt; see the notes after the results.", "values": {"mean_surface_energy_J_per_m2": null, "ionisation_energy_eV": null, "electron_affinity_eV": null}, "structure": {"cell": {"a": 9.508, "b": 11.729, "c": 7.911}, "sites": [["Sr", "4a", 0.1048, 0, 0], ["V", "4a", 0.7609, 0, 0], ["V", "8c", 0.0112, 0.3369, 0.4631], ["O", "4b", 0, 0.3779, 0.25], ["O", "8c", 0.0183, 0.1993, 0.4808], ["O", "8c", 0.1467, 0.384, 0.9466], ["O", "8c", 0.138, 0.0216, 0.6659], ["O", "8c", 0.158, 0.3995, 0.5458]], "relaxed_in": "r²SCAN", "starting_structure": "a calculated one from the Alexandria database", "slab": {"atoms": 52, "thickness_A": 10.8, "surface_cell": {"a": 7.55, "b": 10.94, "gamma": 81.8}}}, "ground_state": {"method": "r²SCAN", "program": "dft", "energy_above_hull_meV_per_atom": 127, "magnetic_order": "ferromagnetic", "kind_of_order_is_decided_in_this_method": false}, "notes_on_the_results": {"notes": ["The slab, or the cell that it's set against, may not have kept the crystal's state of spins and orbitals, since the slab has under a quarter of that cell's gap. More than 3.5 Å below the face, neighbouring atoms move 0.7 Å against each other as the slab relaxes, so it may no longer be a piece of this crystal. So its figures are unreliable, and none is given as a value.", "The remaining notes are on the crystal's structure and ground state.", "The crystal's relaxation moved far from the starting structure.", "The magnetic order is undecided, since the lowest states are too close to rank with confidence.", "The gap depends on the order: in r²SCAN and on the same k-points, another state, with opposed spins and no net moment, has a gap that is 0.11 eV wider."], "on_the_method": {"known_error": "None applies, since it gives no value."}}, "run_times": {"this_property": ["The learned potential PET-OMat, first guess at the structure, which DFT may not use (26 atoms): 10 s on 4 vCPUs (Intel Xeon).", "The learned potential PET-OMat, screening and relaxations of candidate slabs, 4 runs: from 2.6 min (at most 96 atoms, 1 face) to 13 min (at most 200 atoms, 5 faces) on 16 vCPUs (AMD EPYC), summing to 33 min.", "r²SCAN relaxation in a fixed cell, 2 runs (52 atoms, 9 k-points, spin-polarised, cell with vacuum, 8 steps): 6 to 9 s each on one H100 GPU.", "r²SCAN relaxation in a fixed cell (52 atoms, 20 k-points, spin-polarised, cell with vacuum, 5 steps): 4.4 min on 16 vCPUs (Intel Xeon).", "r²SCAN single point, 2 runs (52 atoms, spin-polarised, cell with vacuum): 58 s (12 k-points) and 4.4 min (40 k-points) on 16 vCPUs (AMD EPYC).", "r²SCAN single point (26 atoms, 72 k-points, spin-polarised): 61 s on 4 vCPUs (Intel Xeon 6975P-C).", "r²SCAN single point (26 atoms, 520 k-points, spin-polarised): 11 s on one H100 GPU.", "r²SCAN relaxation in a fixed cell, 4 runs (spin-polarised, cell with vacuum): from 2.0 min (78 atoms, 9 k-points, 6 steps) to 11 min (78 atoms, 25 k-points, 12 steps) on 16 vCPUs, summing to 21 min.", "r²SCAN single point, 7 runs (spin-polarised): from 56 s (26 atoms, 84 k-points) to 26 min (78 atoms, 40 k-points, cell with vacuum) on 16 vCPUs (Intel Xeon), summing to 44 min.", "r²SCAN single point (52 atoms, 6 k-points, spin-polarised, cell with vacuum): 2.1 min on 4 vCPUs (Intel Xeon Platinum 8488C).", "r²SCAN single point with band energies (78 atoms, 12 k-points, bands at 14 k-points, spin-polarised, cell with vacuum): 84 s on 16 vCPUs (AMD EPYC).", "r²SCAN single point with band energies, 2 runs (26 atoms, bands at 1 k-point, spin-polarised): 28 s (3×3×3 k-mesh) and 32 s (48 k-points) on 4 vCPUs (AMD EPYC).", "HSE06 single point with band energies (26 atoms, 3×3×3 k-mesh, bands at 4 k-points, spin-polarised): 3.1 min on 16 vCPUs (Intel Xeon).", "HSE06 single point (52 atoms, 6 k-points, spin-polarised, cell with vacuum): 4.5 min on 16 vCPUs (Intel Xeon).", "Together these used 31 vCPU-hours and 27 s of an H100.", "These runs were for 3 cuts of its faces together."]}}